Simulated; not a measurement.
{"formula": "V2MoF8", "space_group": "C2/m", "property": "Bader charges", "method": {"name": "r²SCAN+U (U = 1 eV on V and 2.7 eV on Mo), with Bader's analysis of the density", "program": "our DFT code", "known_error": "In our tests on over 100 crystals, our DFT code's and VASP's mean charges of an element differed by 0.01 e in the median, and by about 0.3 e at most, in perchlorates, where our DFT code's match a calculation with all the electrons."}, "notes": ["A Bader charge is not an oxidation state: in a salt it's usually smaller, and in an alloy it also counts how the atoms share the space.", "Our own script averages the atoms' charges, and gives any maximum of the density on a bond between two like atoms of a non-metal or metalloid to those atoms.", "Electrons between the atoms, as in an electride, count as an atom's unless the density has a maximum there.", "The remaining notes are on the crystal's structure and ground state.", "r²SCAN+U can choose the wrong magnetic order, or give one to a crystal that really has none."], "caution": "The crystal's structure or ground state is in some doubt; see the notes after the results.", "values": {"mean_charges_e": {"V": 1.91, "Mo": 2.22, "F": -0.76}, "mean_basin_volumes_Å3": {"V": 9.1, "Mo": 13.1, "F": 13.7}}, "structure": {"cell": {"a": 9.659, "b": 6.962, "c": 4.182, "beta": 90.98}, "sites": [["V", "4i", 0.38, 0, 0.7494], ["Mo", "2a", 0, 0, 0], ["F", "4i", 0.18, 0, 0.7447], ["F", "4i", 0.4068, 0, 0.2477], ["F", "8j", 0.1013, 0.2192, 0.243]], "relaxed_in": "r²SCAN+U (U = 1 eV on V and 2.7 eV on Mo)", "starting_structure": "a calculated one from the Alexandria database"}, "ground_state": {"method": "r²SCAN+U", "program": "our DFT code", "energy_above_hull_meV_per_atom": 70, "magnetic_order": "antiferromagnetic", "kind_of_order_is_decided_in_this_method": false}, "notes_on_the_results": {"notes": ["The remaining notes are on the crystal's structure and ground state.", "The lowest calculated mixture of competing phases rests on the fitted energy of Mo, with which that metal's compounds are usually off by 0.1 eV for each of its atoms, and seldom by over 0.3. Alloys and other metal-rich compounds of Mo are left out in r²SCAN+U, and one of them might lower the mixture.", "The magnetic order is undecided, since the lowest states are too close to rank with confidence.", "The ground state's Fermi level lies less than 0.1 eV above a gap of about 0.9 eV, with 2 electrons between them for every 22 atoms, and about 0.1 eV below a gap of about 2.4 eV, with 2 holes between them for every 22 atoms.", "The crystal comes out as a metal with its U, which suits insulators: a U favours moments, and an order of charges or orbitals that would open a gap can be missed."]}, "run_times": {"this_property": ["Our DFT code, r²SCAN+U single point with Bader charges (22 atoms, 294 k-points, spin-polarised): 49 s on 16 vCPUs (AMD EPYC)."]}}